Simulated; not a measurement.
{"series": "A molecule breaks one of a surface atom's bonds (the etchant: F₂; the proton's relay: none; the surface: Ge(100)-(2×1), with one H on each dimer atom; the site: 1; the atom's end groups: F; the atom's bonds to the solid: 3; the kind of bond: one to the solid)", "what_changes": "the bond", "about": "These values are gathered from the members' own records, and the series may have further members that aren't given here. A pair of members is compared in the methods that have both. The methods disagree on it if two put it in opposite orders, each by more than any stated margin, and it's otherwise too close to tell if one is within that margin. Signs are counted likewise. A percentage is null where the mean size is within the margin. Agreement between methods doesn't show that they're right.", "quantities": [{"quantity": "the reaction energy, in eV", "methods_and_checks": ["Plane-wave PAW DFT on slabs in VASP 6.6.1, with no zero-point terms. A learned potential proposed the structures, r²SCAN+rVV10 converged them, and any other method is a single point on those. Where 17 saddles from the same search were set against experiments, mostly for small molecules on silicon and metals, r²SCAN+rVV10's energy from the gas was off by 0.38 eV on average (70% of their mean size), and too low in 16. Against seven measured activation energies of eliminations from silanes, halodisilanes and germanes in the gas, r²SCAN+rVV10 with zero-point terms was off by 0.18 eV on average (8%), and missed our mark on the changes between like reactions (0.28 eV off, or about 100% of their mean size). On those molecules ωB97M-V (7%) and CCSD(T) (5%) met our marks. The highest step of one atom's removal didn't predict the measured activation energies of eight whole etches of Si and SiO₂, and missed our mark. Three of those, all by halogens or their atoms, had a stage for which no path to a stable product was found, and the other five were off by 0.8 eV on average (about 80%). These checks, and any counts of repeated searches, are from calculations in our DFT code, another code. The quickest 26 of 28 steps that were searched afresh in both codes had the same sort of outcome, though in one a search found only a part of the path. Their r²SCAN+rVV10 barriers and other energies differed by a mean 0.018 eV (under 2%), and by at most 0.05 eV but for two reaction energies (0.13 and 0.28 eV), whose searches probably found different products. The other 2 weren't compared. RPBE has no dispersion term, so can put a state that dispersion binds, as it does a large adsorbed molecule, far too high. The methods' agreement is therefore also counted without it."], "members": [{"member": "to *Ge (a back bond)", "note": "Its own record lists a doubt. A search for the etchant's first reaction there has a record of its own.", "r²SCAN+rVV10": -5.99, "HSE06-D3(BJ)": -5.69, "rev-vdW-DF2": -5.66, "RPBE": -5.1}, {"member": "to *GeH (a dimer bond)", "note": "Its own record lists a doubt. A search for the etchant's first reaction there has a record of its own.", "r²SCAN+rVV10": -6.67, "HSE06-D3(BJ)": -6.44, "rev-vdW-DF2": -6.29, "RPBE": -5.65}], "agreement": {"margin": 0.03, "all methods but RPBE": {"on_each_member's_sign": {"agree": 2, "disagree": 0}, "on_each_pair's_order": {"agree": 1, "disagree": 0}}, "all methods": {"on_each_member's_sign": {"agree": 2, "disagree": 0}, "on_each_pair's_order": {"agree": 1, "disagree": 0}}, "HSE06-D3(BJ) against r²SCAN+rVV10": {"on_each_member's_sign": {"agree": 2, "disagree": 0}, "on_each_pair's_order": {"agree": 1, "disagree": 0}, "mean_difference": 0.265, "mean_absolute_difference_as_percent_of_the_mean_size": 4.2, "mean_absolute_difference_in_changes_between_members_as_percent_of_their_mean_size": 10.3}, "rev-vdW-DF2 against r²SCAN+rVV10": {"on_each_member's_sign": {"agree": 2, "disagree": 0}, "on_each_pair's_order": {"agree": 1, "disagree": 0}, "mean_difference": 0.355, "mean_absolute_difference_as_percent_of_the_mean_size": 5.6, "mean_absolute_difference_in_changes_between_members_as_percent_of_their_mean_size": 7.4}, "RPBE against r²SCAN+rVV10": {"on_each_member's_sign": {"agree": 2, "disagree": 0}, "on_each_pair's_order": {"agree": 1, "disagree": 0}, "mean_difference": 0.955, "mean_absolute_difference_as_percent_of_the_mean_size": 15.1, "mean_absolute_difference_in_changes_between_members_as_percent_of_their_mean_size": 19.1}}}]}